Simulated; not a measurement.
{"formula": "RbMnTe2", "space_group": "I-4m2", "property": "Bader charges", "method": {"name": "r²SCAN+rVV10, with Bader's analysis of the density", "program": "our DFT code", "known_error": "In our tests on over 100 crystals, our DFT code's and VASP's mean charges of an element differed by 0.01 e in the median, and by about 0.3 e at most, in perchlorates, where our DFT code's match a calculation with all the electrons."}, "notes": ["A Bader charge is not an oxidation state: in a salt it's usually smaller, and in an alloy it also counts how the atoms share the space.", "Our own script averages the atoms' charges, and gives any maximum of the density on a bond between two like atoms of a non-metal or metalloid to those atoms.", "Electrons between the atoms, as in an electride, count as an atom's unless the density has a maximum there.", "The values leave out spin–orbit coupling.", "The remaining notes are on the crystal's structure and ground state.", "A real form can lie above another if it is made at high pressure or temperature. DFT can also misrank two forms, as r²SCAN puts rutile above anatase, and hcp Co above bcc.", "r²SCAN+rVV10 can give a metal moments that are too large, or that the real one lacks, and can choose the wrong order."], "caution": "The crystal's structure or ground state is in some doubt; see the notes after the results.", "structure": {"cell": {"a": 4.304, "c": 14.893}, "sites": [["Rb", "2a", 0, 0, 0], ["Mn", "2c", 0, 0.5, 0.25], ["Te", "4e", 0, 0, 0.3542]], "relaxed_in": "r²SCAN+rVV10", "starting_structure": "a calculated one from the Materials Project"}, "values": {"mean_charges_e": {"Rb": 0.78, "Mn": 0.93, "Te": -0.85}, "mean_basin_volumes_Å3": {"Rb": 28.3, "Mn": 16.2, "Te": 46.7}}, "ground_state": {"method": "r²SCAN+rVV10", "program": "our DFT code", "energy_above_hull_meV_per_atom": 138, "magnetic_order": "ferromagnetic"}, "notes_on_the_results": {"notes": ["The remaining notes are on the crystal's structure and ground state.", "Another structure of this formula, one from Alexandria in space group Pnma, lies 82 meV per atom below the crystal.", "The Mn ions lie on a symmetry axis and, by a rough count from the net moment, may have their d level partly filled, and no run started from a Jahn–Teller distortion that alternates from ion to ion. So r²SCAN+rVV10 could have missed a gap that needs such a distortion, or an order of the orbitals or charges."]}, "run_times": {"this_property": ["Our DFT code, r²SCAN+rVV10 single point with Bader charges (4 atoms, 2,048 k-points, spin-polarised): 45 s on 16 vCPUs (AMD EPYC)."]}}